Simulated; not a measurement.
{"formula": "BeS", "space_group": "P-3m1", "property": "one free layer's structure and bands, and the energy to peel it off the crystal", "method": {"name": "r²SCAN+rVV10, with HSE06 for the gap that is marked so", "program": "dft", "known_error": "In our tests its exfoliation energies lay within the wide scatter of measurements for three crystals and 35% under the one measurement for a fourth, the gaps of 11 monolayers were on average a fifth narrower than tunnelling spectra give on a substrate (which itself narrows them), and the ionisation energies of three dichalcogenides were within 0.15 eV of the usual values on a substrate, so that with the narrow gaps their affinities came out 0.4 to 0.6 eV too large, while wide-gap BN's ionisation energy was 1.5 eV too small. Those tests were all without HSE06."}, "notes": ["The layer's values leave out spin–orbit coupling.", "The shortest contact between the crystal's layers is S–S.", "The layer was relaxed with about 14 Å of vacuum between its images, keeping its symmetry, and wasn't tested for distortions or unstable vibrations. Its cell is converged to about 0.3% by its stress, with any steps made between relaxations in fixed cells.", "The space group and the ground state are the bulk crystal's, as are the sizes of the errors in the later notes, though their warnings about the method hold for the layer too.", "The remaining notes are on the crystal's structure and ground state.", "The gap in r²SCAN+rVV10 is typically 20 to 30% too narrow, by our tests."], "caution": "Some of these results are doubtful; see the notes after them.", "structure": {"free_layer": {"layer_group_in_its_standard_setting": "p-3m1", "cell": {"a": 3.466, "b": 3.466, "gamma": 120.0}, "columns": ["element", "x", "y", "height_Å"], "atoms": [["Be", 0.6667, 0.3333, -0.808], ["Be", 0.3333, 0.6667, 0.808], ["S", 0.3333, 0.6667, -1.393], ["S", 0.6667, 0.3333, 1.393]], "relaxed_in": "r²SCAN+rVV10"}, "bulk_crystal": {"cell": {"a": 3.466, "c": 6.074}, "sites": [["Be", "2d", "1/3", "2/3", 0.1332], ["S", "2d", "1/3", "2/3", 0.7707]], "relaxed_in": "r²SCAN+rVV10", "starting_structure": "a calculated one from the Alexandria database"}}, "values": {"exfoliation_energy_meV_per_Å2": 15.8, "exfoliation_energy_meV_per_atom": 41, "layer_band_gap_eV": 4.3, "layer_gap_is_direct": false, "layer_least_direct_gap_eV": 5.3, "layer_valence_top_at": "Γ", "layer_conduction_bottom_at": "M", "layer_band_gap_hse06_eV": 4.83, "layer_ionisation_energy_eV": 6.84, "layer_electron_affinity_eV": 2.53, "layer_magnetic_order": "none", "layer_thickness_between_outermost_nuclei_Å": 2.79, "layer_strain_when_freed_percent": 0.0, "layer_spacing_in_the_crystal_Å": 6.07, "shortest_contact_between_layers_Å": 3.85}, "ground_state": {"method": "r²SCAN+rVV10", "program": "dft", "energy_above_hull_meV_per_atom": 137, "magnetic_order": "none"}, "notes_on_the_results": {"notes": ["Where the edges lie is less sure than the gap, since other valleys may come close.", "In HSE06, by the DFT code, at the same positions and without spin–orbit coupling, the layer's gap is 4.83 eV, indirect by 1.05 eV. The crystal's gap in HSE06 is 4.53 eV.", "The remaining notes are on the crystal's structure and ground state.", "The crystal's relaxation began in space group C2/m with 4 atoms in the primitive cell, and ended within 0.03 Å of the higher symmetry of space group P-3m1.", "The crystal lies 137 meV per atom above another structure of this formula, a measured one (COD 9008836) in space group F-43m."]}, "run_times": {"this_property": ["r²SCAN+rVV10 single point, 6 runs (4 atoms): from 6 s to 7 s (both of those: 245 k-points) on 4 vCPUs (AMD EPYC), summing to 38 s.", "r²SCAN+rVV10 relaxation in a fixed cell, 2 runs (4 atoms, 49 k-points, cell with vacuum): 8 s (3 steps) and 9 s (4 steps) on 4 vCPUs (AMD EPYC).", "r²SCAN+rVV10 single point with band energies, 3 runs (4 atoms, 49 k-points, cell with vacuum): from 6 s (bands at 11 k-points) to 9 s (bands at 39 k-points) on 4 vCPUs (AMD EPYC), summing to 22 s.", "HSE06 single point with band energies, 2 runs (4 atoms): 5 s (81 k-points, bands at 7 k-points) and 8 s (36 k-points, bands at 1 k-point, cell with vacuum) on 16 vCPUs (AMD EPYC).", "Together these used 8.6 vCPU-minutes."]}}